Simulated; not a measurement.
{"material": "monolayer TiS₃ on Sn(101)", "family": "contacts to monolayer semiconductors", "design": {"channel": "TiS3", "contact": "Sn", "face": "(101)"}, "system": "monolayer TiS₃ on Sn(101)", "channel": "TiS₃", "contact": "Sn", "contact_structure": "white tin", "contact_face": "(101)", "method": "One unstrained sheet on a slab of the contact, relaxed in r²SCAN+rVV10 by our DFT code, with 0.1 eV of Gaussian smearing, from a structure that the learned potential PET-MAD had chosen and relaxed. The free sheet's HSE06 band edges, with spin–orbit shifts from r²SCAN in VASP, are placed by the electrostatic potential at the sheet's innermost atoms. The values are the cells' weighted mean.", "check_against_measurements": {"summary": "Against published spectra of 18 monolayers on clean conductors (such as those of Bruix et al.), hole barriers were 0.20 eV off (root mean square, and 0.64 at worst), and the change from one channel to another 0.13 eV off, while three monolayer transistors' electron barriers (Xing et al. and Liu et al.) were 0.16 to 0.63 eV under the calculated ones. The change from one contact to another is much less sure: in those spectra it was 0.23 eV off, no better than predicting no change (0.20), and in devices, mostly of thicker flakes that were calculated as one sheet, it was 0.34 eV off against 0.42, a gain that rests on one laboratory's series, with only 5 of 14 large calculated changes measured at half their size or more. One more measured contact gave no result, as its relaxation didn't settle. A later comparison, with one spectrum each of MoSSe, WSSe, PtTe₂, phosphorene, arsenene and PbI₂ (such as that of Sakano et al.), was worse: their hole barriers were 0.38 eV off (0.73 for phosphorene), and a change of channel 0.41 eV, against 0.73 for predicting none. Beyond those, only the dichalcogenides of Mo and W, PtSe₂, InSe and GaSe were compared. The other properties, the metallic compounds and most of the other contacts weren't.", "properties": {"electron barrier": {"bar": "missed, with an error of 0.23 eV in a change of contact in spectra, against 0.20 for predicting no change, though it met the bar in devices and, over all the spectra, for a change of channel", "least_change_taken_as_resolved": "0.45 eV"}, "hole barrier": {"bar": "missed, with an error of 0.23 eV in a change of contact in spectra, against 0.20 for predicting no change, though it met the bar in devices and, over all the spectra, for a change of channel", "least_change_taken_as_resolved": "0.45 eV"}}, "failed": {"a barrier's change between two contacts, against spectra": "an error in a change of 0.23 eV, against a bar of 0.40 and 0.20 for predicting no change, though it beat that against devices"}}, "limits": "This is an ideal, clean and static contact to an undoped sheet, unlike a metal that is evaporated straight onto one. The free sheet's edges are moved rigidly, which leaves out the contact's screening of the gap and the mixing of their states. Barriers read from transistors can be far lower. Only pure Fe, Co and Ni have spin, and no charge density wave is looked for, though a contact's free top layer can relax into one. The sheet can shift one thin slab's work function by up to about 0.3 eV.", "definitions": "The electron barrier is the sheet's conduction edge less the Fermi level, and the hole barrier the Fermi level less its valence edge. The spacing is between the two facing planes of atoms. The work of separation parts the two without letting either relax.", "free_sheet": {"structure": "ZrSe₃ type", "lattice_A": [3.401, 5.006], "ionisation_energy_eV": 5.817, "electron_affinity_eV": 4.702}, "values": {"electron_barrier_eV": 0.225, "hole_barrier_eV": 0.891, "work_function_of_slab_underside_eV": 4.233, "vacuum_level_change_on_adding_sheet_eV": 0.731, "rigid_work_of_separation_J_per_m2": 0.436, "spacing_between_outer_planes_A": 3.031}, "cells": [{"contact_thickness": "8 planes", "contact_strains": [0.0221, -0.0224], "area_A2": 136.2, "weight": 0.5, "values": {"electron_barrier_eV": 0.235, "hole_barrier_eV": 0.88, "work_function_of_slab_underside_eV": 4.279, "vacuum_level_change_on_adding_sheet_eV": 0.699, "rigid_work_of_separation_J_per_m2": 0.422, "spacing_between_outer_planes_A": 3.056}, "largest_force_eV_per_A": 0.011, "structure_from_learned_potential": {"cell_A": [[-6.802, 0.0, 0.0], [-3.401, -20.024, 0.0], [0.0, 0.0, 31.548]], "symbols": ["Ti", "Ti", "S", "S", "S", "S", "S", "S", "Ti", "Ti", "S", "S", "S", "S", "S", "S", "Ti", "Ti", "S", "S", "S", "S", "S", "S", "Ti", "Ti", "S", "S", "S", "S", "S", "S", "Ti", "Ti", "S", "S", "S", "S", "S", "S", "Ti", "Ti", "S", "S", "S", "S", "S", "S", "Ti", "Ti", "S", "S", "S", "S", "S", "S", "Ti", "Ti", "S", "S", "S", "S", "S", "S", "Sn", "Sn", "Sn", "Sn", "Sn", "Sn", "Sn", "Sn", "Sn", "Sn", "Sn", "Sn", "Sn", "Sn", "Sn", "Sn", "Sn", "Sn", "Sn", "Sn", "Sn", "Sn", "Sn", "Sn", "Sn", "Sn", "Sn", "Sn", "Sn", "Sn", "Sn", "Sn", "Sn", "Sn", "Sn", "Sn", "Sn", "Sn", "Sn", "Sn", "Sn", "Sn", "Sn", "Sn", "Sn", "Sn", "Sn", "Sn", "Sn", "Sn", "Sn", "Sn", "Sn", "Sn", "Sn", "Sn"], "positions_A": [[-11.651, -15.689, 22.997], [-9.952, -13.173, 20.341], [-11.628, -14.188, 18.801], [-9.953, -14.675, 24.49], [-11.671, -12.146, 18.832], [-9.955, -11.712, 24.511], [-11.651, -13.189, 22.092], [-9.949, -15.688, 21.217], [-11.656, -10.685, 23.022], [-9.963, -8.168, 20.373], [-11.652, -9.177, 18.842], [-9.959, -9.678, 24.519], [-11.68, -7.138, 18.872], [-9.96, -6.7, 24.545], [-11.661, -8.182, 22.128], [-9.954, -10.678, 21.246], [-11.66, -5.678, 23.053], [-9.964, -3.178, 20.378], [-11.665, -4.205, 18.87], [-9.963, -4.664, 24.548], [-11.669, -2.165, 18.859], [-9.956, -1.683, 24.525], [-11.662, -3.173, 22.133], [-9.96, -5.675, 21.281], [-8.25, -15.689, 22.997], [-6.554, -13.18, 20.342], [-8.249, -14.186, 18.799], [-6.552, -14.675, 24.49], [-8.25, -12.146, 18.827], [-6.553, -11.712, 24.51], [-8.251, -13.184, 22.093], [-6.548, -15.687, 21.217], [-8.255, -10.684, 23.023], [-6.565, -8.17, 20.369], [-8.261, -9.175, 18.835], [-6.557, -9.678, 24.519], [-8.272, -7.138, 18.869], [-6.558, -6.7, 24.544], [-8.26, -8.18, 22.129], [-6.554, -10.678, 21.247], [-8.26, -5.678, 23.053], [-6.565, -3.176, 20.374], [-8.259, -4.206, 18.867], [-6.562, -4.664, 24.547], [-8.277, -2.17, 18.848], [-6.555, -1.683, 24.525], [-8.26, -3.174, 22.134], [-6.56, -5.675, 21.281], [-8.256, -0.67, 23.03], [-6.554, 1.831, 20.344], [-8.237, 0.791, 18.831], [-6.557, 0.352, 24.519], [-8.264, 2.83, 18.801], [-6.548, 3.315, 24.488], [-8.251, 1.831, 22.096], [-6.555, -0.672, 21.255], [-4.854, -0.67, 23.029], [-3.151, 1.825, 20.345], [-4.856, 0.793, 18.834], [-3.157, 0.352, 24.52], [-4.841, 2.835, 18.808], [-3.148, 3.315, 24.488], [-4.85, 1.835, 22.096], [-3.153, -0.672, 21.254], [-6.942, -5.723, 15.849], [-3.558, -2.836, 15.751], [-0.164, 0.011, 15.869], [-6.968, -11.448, 15.857], [-3.56, -8.619, 15.758], [-6.98, -17.13, 15.816], [-3.582, -14.336, 15.835], [-3.028, -11.482, 15.212], [-6.437, -8.589, 15.207], [-3.019, -5.727, 15.236], [-3.037, -17.176, 15.196], [-6.438, -14.289, 15.2], [-6.438, -2.852, 15.208], [-3.026, 0.034, 15.215], [-5.261, -5.72, 13.166], [-1.86, -2.86, 13.166], [-8.662, -20.023, 13.166], [-5.261, -11.441, 13.166], [-1.86, -8.581, 13.166], [-5.261, -17.162, 13.166], [-8.662, -14.302, 13.166], [-8.276, -11.441, 12.531], [-4.875, -8.581, 12.531], [-1.474, -5.72, 12.531], [-8.276, -17.162, 12.531], [-4.875, -14.302, 12.531], [-4.875, -2.86, 12.531], [-4.875, -20.023, 12.531], [-3.72, -5.719, 10.258], [-7.121, -2.858, 10.258], [-7.121, -20.022, 10.258], [-3.72, -11.44, 10.258], [-7.121, -8.58, 10.258], [-3.72, -17.161, 10.258], [-7.121, -14.301, 10.258], [-6.735, -11.44, 9.642], [-3.334, -8.58, 9.642], [-6.735, -5.719, 9.642], [-6.735, -17.161, 9.642], [-3.334, -14.301, 9.642], [-3.334, -2.859, 9.642], [-10.136, -20.022, 9.642], [-2.179, -5.718, 7.562], [-5.58, -2.857, 7.562], [-5.58, -20.021, 7.562], [-2.179, -11.439, 7.562], [-5.58, -8.578, 7.562], [-8.981, -17.16, 7.562], [-5.58, -14.3, 7.562], [-5.194, -11.439, 7.0], [-1.793, -8.579, 7.0], [-5.194, -5.718, 7.0], [-5.194, -17.16, 7.0], [-8.596, -14.3, 7.0], [-1.793, -2.858, 7.0], [-8.596, -20.021, 7.0]]}, "structure_after_dft": {"cell_A": [[-6.802, 0.0, 0.0], [-3.401, -20.024, 0.0], [0.0, 0.0, 31.548]], "symbols": ["Ti", "Ti", "S", "S", "S", "S", "S", "S", "Ti", "Ti", "S", "S", "S", "S", "S", "S", "Ti", "Ti", "S", "S", "S", "S", "S", "S", "Ti", "Ti", "S", "S", "S", "S", "S", "S", "Ti", "Ti", "S", "S", "S", "S", "S", "S", "Ti", "Ti", "S", "S", "S", "S", "S", "S", "Ti", "Ti", "S", "S", "S", "S", "S", "S", "Ti", "Ti", "S", "S", "S", "S", "S", "S", "Sn", "Sn", "Sn", "Sn", "Sn", "Sn", "Sn", "Sn", "Sn", "Sn", "Sn", "Sn", "Sn", "Sn", "Sn", "Sn", "Sn", "Sn", "Sn", "Sn", "Sn", "Sn", "Sn", "Sn", "Sn", "Sn", "Sn", "Sn", "Sn", "Sn", "Sn", "Sn", "Sn", "Sn", "Sn", "Sn", "Sn", "Sn", "Sn", "Sn", "Sn", "Sn", "Sn", "Sn", "Sn", "Sn", "Sn", "Sn", "Sn", "Sn", "Sn", "Sn", "Sn", "Sn", "Sn", "Sn"], "positions_A": [[-11.657, -15.687, 22.991], [-9.957, -13.179, 20.344], [-11.646, -14.221, 18.858], [-9.956, -14.669, 24.488], [-11.663, -12.181, 18.787], [-9.957, -11.705, 24.505], [-11.658, -13.181, 22.101], [-9.956, -15.689, 21.214], [-11.658, -10.684, 23.007], [-9.961, -8.176, 20.366], [-11.654, -9.202, 18.864], [-9.957, -9.67, 24.506], [-11.662, -7.159, 18.844], [-9.959, -6.695, 24.524], [-11.662, -8.178, 22.124], [-9.959, -10.682, 21.231], [-11.66, -5.677, 23.026], [-9.961, -3.176, 20.368], [-11.66, -4.194, 18.85], [-9.958, -4.659, 24.524], [-11.657, -2.152, 18.865], [-9.957, -1.684, 24.509], [-11.662, -3.175, 22.126], [-9.962, -5.677, 21.252], [-8.256, -15.69, 22.991], [-6.556, -13.185, 20.341], [-8.264, -14.17, 18.763], [-6.554, -14.671, 24.491], [-8.247, -12.132, 18.866], [-6.557, -11.707, 24.503], [-8.255, -13.193, 22.1], [-6.555, -15.688, 21.214], [-8.257, -10.687, 23.005], [-6.561, -8.178, 20.359], [-8.265, -9.176, 18.805], [-6.557, -9.671, 24.508], [-8.259, -7.137, 18.869], [-6.56, -6.695, 24.524], [-8.257, -8.184, 22.122], [-6.556, -10.681, 21.231], [-8.259, -5.677, 23.022], [-6.561, -3.175, 20.361], [-8.259, -4.212, 18.866], [-6.56, -4.659, 24.524], [-8.267, -2.173, 18.814], [-6.558, -1.682, 24.512], [-8.257, -3.17, 22.124], [-6.557, -5.676, 21.251], [-8.257, -0.667, 23.008], [-6.556, 1.832, 20.344], [-8.246, 0.778, 18.868], [-6.557, 0.354, 24.506], [-8.266, 2.815, 18.763], [-6.555, 3.32, 24.492], [-8.255, 1.84, 22.102], [-6.556, -0.672, 21.234], [-4.856, -0.67, 23.011], [-3.155, 1.826, 20.347], [-4.859, 0.825, 18.795], [-3.154, 0.352, 24.508], [-4.845, 2.865, 18.856], [-3.154, 3.317, 24.489], [-4.856, 1.828, 22.104], [-3.157, -0.671, 21.235], [-6.926, -5.719, 15.835], [-3.542, -2.842, 15.726], [-0.131, -0.002, 15.814], [-6.934, -11.433, 15.81], [-3.542, -8.597, 15.729], [-6.939, -17.134, 15.762], [-3.537, -14.324, 15.764], [-2.995, -11.46, 15.284], [-6.415, -8.575, 15.272], [-2.987, -5.72, 15.291], [-3.005, -17.179, 15.275], [-6.405, -14.281, 15.276], [-6.416, -2.862, 15.272], [-2.993, 0.022, 15.286], [-5.261, -5.72, 13.157], [-1.86, -2.86, 13.157], [-8.662, -20.023, 13.157], [-5.261, -11.441, 13.157], [-1.86, -8.581, 13.157], [-5.261, -17.162, 13.157], [-8.662, -14.302, 13.157], [-8.276, -11.441, 12.582], [-4.875, -8.581, 12.582], [-1.474, -5.72, 12.582], [-8.276, -17.162, 12.582], [-4.875, -14.302, 12.582], [-4.875, -2.86, 12.582], [-4.875, -20.023, 12.582], [-3.72, -5.719, 10.249], [-7.121, -2.858, 10.249], [-7.121, -20.022, 10.249], [-3.72, -11.44, 10.249], [-7.121, -8.58, 10.249], [-3.72, -17.161, 10.249], [-7.121, -14.301, 10.249], [-6.735, -11.44, 9.666], [-3.334, -8.58, 9.666], [-6.735, -5.719, 9.666], [-6.735, -17.161, 9.666], [-3.334, -14.301, 9.666], [-3.334, -2.859, 9.666], [-10.136, -20.022, 9.666], [-2.179, -5.718, 7.551], [-5.58, -2.857, 7.551], [-5.58, -20.021, 7.551], [-2.179, -11.439, 7.551], [-5.58, -8.578, 7.551], [-8.981, -17.16, 7.551], [-5.58, -14.3, 7.551], [-5.194, -11.439, 7.026], [-1.793, -8.579, 7.026], [-5.194, -5.718, 7.026], [-5.194, -17.16, 7.026], [-8.596, -14.3, 7.026], [-1.793, -2.858, 7.026], [-8.596, -20.021, 7.026]]}}, {"contact_thickness": "10 planes", "contact_strains": [0.0221, -0.0224], "area_A2": 136.2, "weight": 0.5, "values": {"electron_barrier_eV": 0.214, "hole_barrier_eV": 0.901, "work_function_of_slab_underside_eV": 4.187, "vacuum_level_change_on_adding_sheet_eV": 0.762, "rigid_work_of_separation_J_per_m2": 0.45, "spacing_between_outer_planes_A": 3.006}, "largest_force_eV_per_A": 0.039, "structure_from_learned_potential": {"cell_A": [[-6.802, 0.0, 0.0], [-3.401, -20.024, 0.0], [0.0, 0.0, 34.361]], "symbols": ["Ti", "Ti", "S", "S", "S", "S", "S", "S", "Ti", "Ti", "S", "S", "S", "S", "S", "S", "Ti", "Ti", "S", "S", "S", "S", "S", "S", "Ti", "Ti", "S", "S", "S", "S", "S", "S", "Ti", "Ti", "S", "S", "S", "S", "S", "S", "Ti", "Ti", "S", "S", "S", "S", "S", "S", "Ti", "Ti", "S", "S", "S", "S", "S", "S", "Ti", "Ti", "S", "S", "S", "S", "S", "S", "Sn", "Sn", "Sn", "Sn", "Sn", "Sn", "Sn", "Sn", "Sn", "Sn", "Sn", "Sn", "Sn", "Sn", "Sn", "Sn", "Sn", "Sn", "Sn", "Sn", "Sn", "Sn", "Sn", "Sn", "Sn", "Sn", "Sn", "Sn", "Sn", "Sn", "Sn", "Sn", "Sn", "Sn", "Sn", "Sn", "Sn", "Sn", "Sn", "Sn", "Sn", "Sn", "Sn", "Sn", "Sn", "Sn", "Sn", "Sn", "Sn", "Sn", "Sn", "Sn", "Sn", "Sn", "Sn", "Sn", "Sn", "Sn", "Sn", "Sn", "Sn", "Sn", "Sn", "Sn", "Sn", "Sn", "Sn", "Sn", "Sn", "Sn"], "positions_A": [[-11.265, -18.541, 25.792], [-9.576, -16.03, 23.144], [-11.26, -17.052, 21.621], [-9.567, -17.527, 27.284], [-11.264, -15.01, 21.593], [-9.575, -14.569, 27.308], [-11.269, -16.03, 24.891], [-9.562, -18.541, 24.01], [-11.277, -13.537, 25.825], [-9.6, -11.021, 23.18], [-11.286, -12.03, 21.653], [-9.579, -12.534, 27.32], [-11.312, -9.991, 21.667], [-9.592, -9.554, 27.358], [-11.29, -11.031, 24.938], [-9.576, -13.53, 24.045], [-11.294, -8.531, 25.871], [-9.602, -6.033, 23.186], [-11.301, -7.062, 21.672], [-9.595, -7.518, 27.36], [-11.308, -5.024, 21.667], [-9.579, -4.535, 27.331], [-11.293, -6.03, 24.946], [-9.596, -8.529, 24.096], [-7.864, -18.544, 25.793], [-6.169, -16.024, 23.142], [-7.828, -17.02, 21.555], [-6.166, -17.526, 27.283], [-7.888, -14.977, 21.661], [-6.175, -14.568, 27.31], [-7.867, -16.051, 24.888], [-6.161, -18.543, 24.01], [-7.876, -13.539, 25.823], [-6.191, -11.017, 23.183], [-7.867, -12.011, 21.617], [-6.18, -12.533, 27.32], [-7.919, -9.969, 21.708], [-6.194, -9.554, 27.358], [-7.889, -11.04, 24.935], [-6.173, -13.531, 24.046], [-7.892, -8.532, 25.865], [-6.196, -6.036, 23.19], [-7.907, -7.078, 21.698], [-6.197, -7.518, 27.361], [-7.894, -5.034, 21.645], [-6.18, -4.536, 27.331], [-7.893, -6.025, 24.943], [-6.188, -8.529, 24.095], [-7.88, -3.523, 25.835], [-6.171, -1.036, 23.15], [-7.88, -2.089, 21.669], [-6.183, -2.5, 27.325], [-7.842, -0.047, 21.565], [-6.162, 0.462, 27.282], [-7.869, -1.012, 24.896], [-6.177, -3.528, 24.06], [-4.479, -3.526, 25.839], [-2.775, -1.03, 23.15], [-4.453, -2.059, 21.603], [-2.78, -2.5, 27.324], [-4.471, -0.017, 21.629], [-2.76, 0.463, 27.283], [-4.469, -1.032, 24.899], [-2.779, -3.528, 24.06], [-6.891, -5.68, 18.634], [-3.517, -2.833, 18.766], [-0.156, 0.044, 18.706], [-6.906, -11.495, 18.65], [-3.457, -8.583, 18.735], [-6.96, -17.194, 18.714], [-3.528, -14.319, 18.753], [-2.962, -11.457, 17.979], [-6.332, -8.589, 18.013], [-2.957, -5.7, 17.98], [-2.983, -17.144, 17.979], [-6.361, -14.352, 17.985], [-6.354, -2.807, 17.989], [-2.983, -0.007, 17.977], [-5.261, -5.72, 16.004], [-1.86, -2.86, 16.004], [-8.662, -20.023, 16.004], [-5.261, -11.441, 16.004], [-1.86, -8.581, 16.004], [-5.261, -17.162, 16.004], [-8.662, -14.302, 16.004], [-8.276, -11.441, 15.27], [-4.875, -8.581, 15.27], [-1.474, -5.72, 15.27], [-8.276, -17.162, 15.27], [-4.875, -14.302, 15.27], [-4.875, -2.86, 15.27], [-4.875, -20.023, 15.27], [-3.72, -5.719, 13.196], [-7.121, -2.858, 13.196], [-7.121, -20.022, 13.196], [-3.72, -11.44, 13.196], [-7.121, -8.58, 13.196], [-3.72, -17.161, 13.196], [-7.121, -14.301, 13.196], [-6.735, -11.44, 12.461], [-3.334, -8.58, 12.461], [-6.735, -5.719, 12.461], [-6.735, -17.161, 12.461], [-3.334, -14.301, 12.461], [-3.334, -2.859, 12.461], [-10.136, -20.022, 12.461], [-2.179, -5.718, 10.323], [-5.58, -2.857, 10.323], [-5.58, -20.021, 10.323], [-2.179, -11.439, 10.323], [-5.58, -8.578, 10.323], [-8.981, -17.16, 10.323], [-5.58, -14.3, 10.323], [-5.194, -11.439, 9.651], [-1.793, -8.579, 9.651], [-5.194, -5.718, 9.651], [-5.194, -17.16, 9.651], [-8.596, -14.3, 9.651], [-1.793, -2.858, 9.651], [-8.596, -20.021, 9.651], [-7.44, -5.717, 7.603], [-4.039, -2.856, 7.603], [-4.039, -20.02, 7.603], [-7.44, -11.438, 7.603], [-4.039, -8.577, 7.603], [-7.44, -17.159, 7.603], [-4.039, -14.298, 7.603], [-3.653, -11.438, 7.0], [-7.054, -8.578, 7.0], [-3.653, -5.717, 7.0], [-3.653, -17.159, 7.0], [-7.054, -14.299, 7.0], [-7.054, -2.856, 7.0], [-7.054, -20.02, 7.0]]}, "structure_after_dft": {"cell_A": [[-6.802, 0.0, 0.0], [-3.401, -20.024, 0.0], [0.0, 0.0, 34.361]], "symbols": ["Ti", "Ti", "S", "S", "S", "S", "S", "S", "Ti", "Ti", "S", "S", "S", "S", "S", "S", "Ti", "Ti", "S", "S", "S", "S", "S", "S", "Ti", "Ti", "S", "S", "S", "S", "S", "S", "Ti", "Ti", "S", "S", "S", "S", "S", "S", "Ti", "Ti", "S", "S", "S", "S", "S", "S", "Ti", "Ti", "S", "S", "S", "S", "S", "S", "Ti", "Ti", "S", "S", "S", "S", "S", "S", "Sn", "Sn", "Sn", "Sn", "Sn", "Sn", "Sn", "Sn", "Sn", "Sn", "Sn", "Sn", "Sn", "Sn", "Sn", "Sn", "Sn", "Sn", "Sn", "Sn", "Sn", "Sn", "Sn", "Sn", "Sn", "Sn", "Sn", "Sn", "Sn", "Sn", "Sn", "Sn", "Sn", "Sn", "Sn", "Sn", "Sn", "Sn", "Sn", "Sn", "Sn", "Sn", "Sn", "Sn", "Sn", "Sn", "Sn", "Sn", "Sn", "Sn", "Sn", "Sn", "Sn", "Sn", "Sn", "Sn", "Sn", "Sn", "Sn", "Sn", "Sn", "Sn", "Sn", "Sn", "Sn", "Sn", "Sn", "Sn", "Sn", "Sn"], "positions_A": [[-11.303, -18.546, 25.746], [-9.611, -16.038, 23.102], [-11.305, -17.029, 21.537], [-9.601, -17.529, 27.246], [-11.294, -14.99, 21.603], [-9.613, -14.568, 27.27], [-11.305, -16.044, 24.86], [-9.602, -18.545, 23.966], [-11.312, -13.544, 25.775], [-9.626, -11.03, 23.136], [-11.323, -12.028, 21.587], [-9.61, -12.533, 27.277], [-11.33, -9.989, 21.641], [-9.622, -9.553, 27.308], [-11.318, -11.039, 24.901], [-9.611, -13.536, 23.998], [-11.321, -8.535, 25.809], [-9.627, -6.035, 23.139], [-11.331, -7.072, 21.642], [-9.621, -7.517, 27.308], [-11.326, -5.034, 21.596], [-9.612, -4.535, 27.282], [-11.318, -6.029, 24.905], [-9.622, -8.534, 24.036], [-7.902, -18.545, 25.746], [-6.208, -16.03, 23.104], [-7.875, -17.058, 21.583], [-6.2, -17.526, 27.241], [-7.917, -15.015, 21.573], [-6.21, -14.566, 27.274], [-7.906, -16.043, 24.861], [-6.201, -18.547, 23.966], [-7.911, -13.544, 25.776], [-6.224, -11.027, 23.145], [-7.903, -12.043, 21.622], [-6.208, -12.53, 27.274], [-7.933, -9.998, 21.641], [-6.22, -9.553, 27.308], [-7.921, -11.038, 24.902], [-6.211, -13.537, 23.999], [-7.92, -8.534, 25.81], [-6.225, -6.038, 23.149], [-7.932, -7.067, 21.646], [-6.219, -7.517, 27.308], [-7.908, -5.023, 21.626], [-6.211, -4.538, 27.279], [-7.922, -6.03, 24.906], [-6.221, -8.534, 24.037], [-7.912, -3.524, 25.781], [-6.209, -1.037, 23.107], [-7.918, -2.055, 21.581], [-6.21, -2.502, 27.278], [-7.877, -0.014, 21.582], [-6.201, 0.459, 27.242], [-7.907, -1.025, 24.864], [-6.212, -3.531, 24.004], [-4.511, -3.524, 25.78], [-2.81, -1.029, 23.104], [-4.495, -2.079, 21.609], [-2.811, -2.499, 27.275], [-4.504, -0.04, 21.537], [-2.8, 0.463, 27.246], [-4.504, -1.023, 24.864], [-2.81, -3.532, 24.003], [-6.986, -5.685, 18.53], [-3.581, -2.86, 18.636], [-0.207, 0.047, 18.573], [-6.987, -11.465, 18.529], [-3.551, -8.573, 18.682], [-7.012, -17.19, 18.579], [-3.585, -14.281, 18.63], [-3.052, -11.422, 18.067], [-6.42, -8.573, 18.09], [-3.05, -5.718, 18.066], [-3.062, -17.126, 18.081], [-6.444, -14.332, 18.084], [-6.442, -2.815, 18.084], [-3.06, -0.013, 18.078], [-5.261, -5.72, 16.01], [-1.86, -2.86, 16.01], [-8.662, -20.023, 16.01], [-5.261, -11.441, 16.01], [-1.86, -8.581, 16.01], [-5.261, -17.162, 16.01], [-8.662, -14.302, 16.01], [-8.276, -11.441, 15.33], [-4.875, -8.581, 15.33], [-1.474, -5.72, 15.33], [-8.276, -17.162, 15.33], [-4.875, -14.302, 15.33], [-4.875, -2.86, 15.33], [-4.875, -20.023, 15.33], [-3.72, -5.719, 13.171], [-7.121, -2.858, 13.171], [-7.121, -20.022, 13.171], [-3.72, -11.44, 13.171], [-7.121, -8.58, 13.171], [-3.72, -17.161, 13.171], [-7.121, -14.301, 13.171], [-6.735, -11.44, 12.577], [-3.334, -8.58, 12.577], [-6.735, -5.719, 12.577], [-6.735, -17.161, 12.577], [-3.334, -14.301, 12.577], [-3.334, -2.859, 12.577], [-10.136, -20.022, 12.577], [-2.179, -5.718, 10.392], [-5.58, -2.857, 10.392], [-5.58, -20.021, 10.392], [-2.179, -11.439, 10.392], [-5.58, -8.578, 10.392], [-8.981, -17.16, 10.392], [-5.58, -14.3, 10.392], [-5.194, -11.439, 9.704], [-1.793, -8.579, 9.704], [-5.194, -5.718, 9.704], [-5.194, -17.16, 9.704], [-8.596, -14.3, 9.704], [-1.793, -2.858, 9.704], [-8.596, -20.021, 9.704], [-7.44, -5.717, 7.662], [-4.039, -2.856, 7.662], [-4.039, -20.02, 7.662], [-7.44, -11.438, 7.662], [-4.039, -8.577, 7.662], [-7.44, -17.159, 7.662], [-4.039, -14.298, 7.662], [-3.653, -11.438, 7.116], [-7.054, -8.578, 7.116], [-3.653, -5.717, 7.116], [-3.653, -17.159, 7.116], [-7.054, -14.299, 7.116], [-7.054, -2.856, 7.116], [-7.054, -20.02, 7.116]]}}], "notes_on_the_results": {"notes": ["in the slab's own method the sheet's conduction edge lies at −0.15 eV from the Fermi level, so with 0.1 eV of smearing electrons enter that band and hold the Fermi level there; the electron barrier uses HSE06's edge with its spin–orbit shift, which lies at +0.37 eV from that one"]}, "run_times": ["starting structure from the learned potential PET-MAD, 2 runs (120 to 134 atoms): 66 to 99 s each on 16 vCPUs (AMD EPYC, Intel Xeon).", "r²SCAN+rVV10 relaxation in our DFT code, 2 runs (120 to 134 atoms): 1,462 to 2,150 s each on 60 vCPUs (AMD EPYC, Intel Xeon).", "r²SCAN+rVV10 single point in our DFT code, 2 runs (120 to 134 atoms): 175 to 355 s each on 60 vCPUs (AMD EPYC).", "r²SCAN+rVV10 single points on the whole and its two parts in our DFT code, 2 runs (120 to 134 atoms): 302 to 319 s each on 60 vCPUs (AMD EPYC)."]}